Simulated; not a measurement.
{"formula": "BaO3", "space_group": "Aea2", "property": "refractive index and optical absorption", "method": {"name": "r²SCAN by independent particles, moved to HSE06's gap, without excitons, local fields, phonons or spin–orbit coupling", "program": "dft", "known_error": "In our tests on 54 crystals with direct gaps over 1.2 eV, it missed the refractive index measured below the gap by 3% on average, while Abbe numbers were about a quarter too high, and absorption near the edge was often only half the measured."}, "notes": ["Local fields, which are strong in a molecule or a molecular ion, would lower the index most along its bonds, and can halve the birefringence.", "Coordinates of k are in the reciprocal axes of the conventional cell.", "The remaining notes are on the crystal's structure and ground state.", "The gap in r²SCAN is typically 20 to 30% too narrow, by our tests."], "values": {"refractive_index_at_long_wavelengths": 1.71, "electronic_permittivity": 2.93, "refractive_index_at_589_nm": 1.73, "refractive_index_at_589_nm_by_polarisation": {"along a": 1.7, "along b": 1.8, "along c": 1.7}, "birefringence_at_long_wavelengths": 0.103, "birefringence_at_589_nm": 0.107, "abbe_number": 47, "onset_of_direct_absorption_at_1_per_μm_eV": 4.98, "onset_above_band_gap_eV": 0.49, "onset_of_direct_absorption_at_10_per_μm_eV": 5.4, "direct_absorption_at_589_nm_per_μm": 0, "efficiency_of_an_ideal_solar_cell_0.5_μm_thick_by_direct_absorption_percent": 0.0}, "structure": {"cell": {"a": 5.863, "b": 7.225, "c": 6.33}, "sites": [["Ba", "4a", 0, 0, 0], ["O", "4a", 0, 0, 0.4721], ["O", "8b", 0.093, 0.1436, 0.6061]], "relaxed_in": "r²SCAN", "starting_structure": "a calculated one from the Open Quantum Materials Database"}, "ground_state": {"method": "r²SCAN", "program": "dft", "energy_above_hull_meV_per_atom": 103, "magnetic_order": "none"}, "notes_on_the_results": {"notes": ["Every transition is moved up by 1.50 eV, which makes the least direct gap 4.49 eV, as in HSE06. That is also its band gap.", "The transition across r²SCAN's least direct gap, at the zone-boundary point k = (0, 1, 0), is forbidden or nearly so: its Kane energy 2|p|²/m is under 0.01 eV. No transition at that point up to 3.0 eV higher has a mean Kane energy of 1 eV.", "Direct absorption that is under 1 per μm, but can still matter in a thick piece, begins at the least direct gap of 4.49 eV.", "Some polarisation reaches 1 per μm at 4.95 eV, and at 5.06 eV all of them do, a spread of 0.11 eV. By axis, it is first reached at 4.95 eV along a, 5.06 eV along b and 4.95 eV along c.", "Up to 11 eV, the mean ε₂, smoothed, has 5 peaks, of which the lowest in energy and the most prominent are 0.74 at 5.5 eV, 2.7 at 7.0 eV, 2.0 at 7.9 eV and 2.3 at 8.6 eV.", "The onsets share the error of HSE06's gap. In our tests on crystals other than halides to which it gave 4 to 6 eV, HSE06 missed 14 measured band gaps by 0.4 eV on average, nearly always too narrow, and 28 edges of absorption by as much, either way."]}, "run_times": {"this_property": ["HSE06 single point (8 atoms, 64 k-points): 27 s on 16 vCPUs (Intel Xeon).", "r²SCAN single point with independent-particle optics, 2 runs (8 atoms, 128 k-points): 10 s (1 k-point for the optics, 25 empty bands) and 3.5 min (38 empty bands) on 4 vCPUs (AMD EPYC).", "Together these used 22 vCPU-minutes."]}}